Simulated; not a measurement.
{"formula": "Zr2Pt2GaSb", "space_group": "I-42d", "property": "electronic permittivity and Born charges", "method": {"name": "HSE06 perturbation theory, with the ions held, on the structure from r²SCAN", "program": "dft", "known_error": "In our tests of HSE06 on 19 crystals without moments, the electronic permittivity was typically 2% from the measured one, and at worst 35% too low."}, "notes": ["The indices and the reflectance, at normal incidence, hold well below the gap and above the vibrations, and the polarisability is by Clausius and Mossotti's relation. A single permittivity is a mean over directions, and the single index and the reflectance follow from the mean electronic permittivity. The principal indices are listed lowest first, and the birefringence is their spread.", "Tensors have x along a and y in the plane of a and b, and a Born tensor is that of the atom at its site's listed position, with a row for each direction of the field.", "The structure's stability wasn't tested in HSE06.", "The values leave out spin–orbit coupling.", "The remaining notes are on the crystal's structure and ground state.", "In an intermetallic compound, boride, carbide or silicide of a transition metal, the gap in r²SCAN can be too wide as well as too narrow.", "With spin–orbit coupling a gap in r²SCAN is usually too narrow, so it needn't be nearer the real one than the gap without."], "caution": "Some of these results are doubtful; see the notes after them.", "values": {"electronic_permittivity": 15.2, "refractive_index": 3.9, "principal_refractive_indices": [3.895, 3.895, 3.898], "birefringence": 0.003, "reflectance_below_the_gap": 0.35, "electronic_polarisability_Å3_per_formula_unit": 24.5, "electronic_permittivity_tensor": [[15.2, 0, 0], [0, 15.2, 0], [0, 0, 15.2]], "born_charges_e": [{"site": "Zr", "mean": 2.65, "tensor": [[2.87, 0.41, 0], [0.42, 2.46, 0], [0, 0, 2.62]]}, {"site": "Pt", "mean": -3.87, "tensor": [[-3.9, 0, 0], [0, -3.86, -0.15], [0, -0.49, -3.85]]}, {"site": "Ga", "mean": 1.41, "tensor": [[1.45, 0.14, 0], [-0.14, 1.45, 0], [0, 0, 1.33]]}, {"site": "Sb", "mean": 1.03, "tensor": [[0.99, -0.2, 0], [0.2, 0.99, 0], [0, 0, 1.12]]}]}, "structure": {"cell": {"a": 6.292, "c": 12.567}, "sites": [["Zr", "8c", 0, 0, 0.2446], ["Pt", "8d", 0.2443, 0.25, 0.125], ["Ga", "4a", 0, 0, 0], ["Sb", "4b", 0, 0, 0.5]], "relaxed_in": "r²SCAN", "starting_structure": "a calculated one from the Open Quantum Materials Database"}, "ground_state": {"method": "r²SCAN", "program": "dft", "energy_above_hull_meV_per_atom": 0, "magnetic_order": "none"}, "notes_on_the_results": {"notes": ["Those differ slightly, which adds to the error of any difference between the runs, and can by itself fail a check.", "The field's first k-mesh was too coarse, so HSE06's response is from a finer one.", "Where the gap without exact exchange is narrow or closed, as it is here, HSE06's electronic permittivity can be far off."]}, "run_times": {"this_property": ["HSE06 single point (12 atoms, 32 k-points): 29 s on 16 vCPUs (AMD EPYC).", "HSE06 DFPT permittivity and Born charges with their ground state (12 atoms, 32 k-points): 19 min on 16 vCPUs (AMD EPYC).", "r²SCAN DFPT permittivity and Born charges with their ground state (12 atoms, 32 k-points): 4.6 min on 4 vCPUs (AMD EPYC).", "r²SCAN DFPT permittivity and Born charges with their ground state (12 atoms, 5×5×5 k-mesh, further k-points of its own for the field's response): 22 s on 16 vCPUs (AMD EPYC).", "HSE06 DFPT permittivity and Born charges with their ground state (12 atoms, 147 k-points, further k-points of its own for the field's response): 3.6 min on 32 vCPUs (AMD EPYC).", "Together these used 7.6 vCPU-hours."]}}